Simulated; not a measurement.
{"material": "amorphous SiO₂/largely crystalline HfO₂ with an oxide layer of 50% Gd and 50% Ho", "family": "dipole layers between amorphous silica and largely crystalline hafnia", "design": {"dopant": "Ho", "codopant": "Gd", "share": 50}, "added_cations_1e14_per_cm2": {"Gd": 3.63, "Ho": 3.63}, "method": "Learned potentials made this structure. NEP89 quenched the two films, and PET-MAD relaxed them, and then, with every mass set to 25 u, melted the middle of the stack at 5000 K, held it at 3200 K for 4.5 ps, cooled it to 1400 K in 9 ps and then to 100 K, and relaxed it. r²SCAN in VASP at 420 eV (PAW, Γ point, dipole correction) then relaxed it for up to 12 steps, towards 0.12 eV/Å. Atoms tagged 0 stayed where the potentials put them, and those tagged 2 moved as one body. A threshold shift is the vacuum step of a blank, which is the same stack with a layer of HfO₂, less this stack's. The learned potential is poor for open 4f shells, so it melted Y in place of Gd, and only the DFT relaxation tells the two apart. There Gd is trivalent, with its 4f electrons held in the core, so their levels are left out of the gap. The learned potential is poor for open 4f shells, so it melted Y in place of Ho, and only the DFT relaxation tells the two apart. There Ho is trivalent, with its 4f electrons held in the core, so their levels are left out of the gap. Our DFT code has no PAW file of Eu, Gd or Yb with 4f in the core, so VASP calculated these cells. The undoped ones are our DFT code's.", "check_against_measurements": "This method missed its check: for six elements, differences between mean shifts were 0.32 V off, where 0.25 was allowed and predicting no change gives 0.44. That supports a large change's direction, and not its size. The other quantities are unchecked. Measured with Gd alone, in other stacks: about −0.35 V from a cap of unknown dose, though +0.11 V without the gate's silicon overlayer (Caraveo-Frescas et al., Applied Physics Letters, 2012). No measured shift was compared for Ho.", "limits": "There is no silicon channel, gate metal or fixed charge, and the layer was put at the interface by hand. The potentials have no explicit long-range electrostatics. PET-MAD's energies favour large dipoles more than r²SCAN's do, so it probably exaggerates differences between layers. The slab's free faces can set its gap. The melt's height is fixed by an assumed volume for each oxide, which the added thickness mostly repeats.", "note": "This is one small glass. Its step scatters from glass to glass by 0.6 to 1.2 V, depending on the layer, so only the mean of many is a prediction. A state's shares are of its weight inside VASP's PAW spheres, and another division would give other shares.", "caution": "Some of these results are doubtful; see the notes after them.", "zero_of_the_shifts": "The blank only adds HfO₂ to HfO₂, which should shift nothing, yet its vacuum step lies 0.26 ± 0.05 V from that of the stack with no layer, for an unknown cause. So the zero of these shifts is unsure by about that much, and those from the blank were mostly more negative than the measured ones.", "threshold_shift_of_all_cells_V": {"mean": -0.358, "standard_error": 0.07, "cells": 127, "mean_from_the_stack_with_no_layer": -0.099}, "r2SCAN": {"vacuum_step_hafnia_less_silica_eV": -1.115, "slab_gap_eV": 4.016, "highest_filled_state_shares": {"O": 0.95, "Si": 0.0, "Hf": 0.02, "Ho": 0.01, "Gd": 0.02}, "lowest_empty_state_shares": {"O": 0.16, "Si": 0.01, "Hf": 0.67, "Ho": 0.09, "Gd": 0.07}, "threshold_shift_V": -0.676, "largest_force_left_eV_per_angstrom": 0.178, "dopants": {"Gd": {"effective_coordination_number": 4.98, "oxygen_bond_angstrom": 2.29, "share_of_its_oxygens_on_Si": 0.61, "share_of_its_oxygens_on_Hf": 0.39}, "Ho": {"effective_coordination_number": 4.95, "oxygen_bond_angstrom": 2.226, "share_of_its_oxygens_on_Si": 0.41, "share_of_its_oxygens_on_Hf": 0.68}}, "Si_O_Si_bridges": 39, "oxygens_on_one_Si": 18, "O_O_bonds": 0}, "structure_from_the_learned_potentials": {"cell_angstrom": [10.5, 10.5, 29.0], "elements": "O O Si O Si O Si O O O O Si O Si O O Si O O O O O O Si O O O O Si O O O Si Si Si O O Si O O Si O Si O O Si Si O O Si O Si Si O Si Si O O O O O O O O O O O Si O O Si Si Hf O O Hf O Hf Hf O O O O O O Hf O Hf O O O O O Hf Hf O Hf Hf O O Hf Hf O O Hf Hf Hf O O Hf O Hf O O O O O O Hf Hf O O O Hf O Hf O O O O O O O O O O O O Hf O O O Hf Hf O Ho O Gd Gd Ho O O O Gd O O Ho O O O O O Gd Ho", "tags": "11100011000100101010111111001111011110100100110001010000101110011011010122222211221222221121222212211121121121211122221212121121112111112112112111111111111111111111", "positions_angstrom": [[7.988, 3.452, 10.307], [3.877, 5.638, 9.712], [0.468, 6.219, 10.752], [10.055, 2.446, 8.859], [4.059, 4.326, 5.909], [10.076, 6.903, 7.701], [5.064, 6.458, 10.504], [0.584, 0.24, 12.33], [9.13, 8.247, 5.822], [6.52, 6.773, 7.664], [8.006, 0.011, 5.754], [7.479, 10.26, 12.453], [5.602, 4.932, 5.843], [1.937, 6.441, 5.601], [1.185, 7.254, 9.671], [5.473, 0.71, 6.492], [7.839, 9.373, 15.145], [7.048, 4.171, 7.896], [6.837, 9.683, 13.868], [9.766, 10.467, 7.607], [9.4, 0.468, 10.115], [5.46, 7.817, 9.686], [5.358, 2.003, 12.529], [2.899, 1.556, 9.375], [4.531, 6.784, 11.979], [8.57, 9.215, 11.914], [3.003, 5.303, 5.063], [2.064, 6.485, 7.226], [0.256, 0.949, 10.958], [1.628, 2.961, 14.24], [5.215, 3.406, 9.341], [9.084, 3.231, 14.208], [3.913, 1.186, 6.336], [8.308, 7.72, 11.357], [6.668, 4.107, 9.457], [8.211, 1.142, 12.886], [1.492, 5.866, 11.923], [9.46, 9.825, 6.117], [6.372, 5.413, 10.371], [7.665, 1.368, 7.949], [1.809, 9.397, 5.859], [8.04, 7.814, 9.722], [6.841, 5.403, 6.841], [6.835, 9.361, 7.868], [7.205, 7.057, 12.281], [9.718, 3.422, 10.106], [6.793, 7.977, 8.723], [0.389, 10.054, 5.333], [3.007, 0.001, 5.626], [8.421, 4.512, 15.003], [3.948, 2.685, 5.617], [3.803, 4.211, 8.969], [1.074, 7.456, 8.062], [0.328, 6.162, 5.296], [9.141, 1.09, 8.623], [9.542, 6.713, 6.174], [4.602, 8.343, 16.908], [3.537, 4.511, 7.39], [1.585, 6.907, 14.568], [9.731, 6.95, 11.475], [10.32, 4.896, 9.992], [3.166, 1.264, 7.781], [1.465, 8.93, 7.421], [10.326, 2.571, 11.359], [3.814, 10.088, 12.31], [2.218, 7.992, 5.097], [4.174, 1.089, 10.234], [4.636, 9.612, 17.852], [8.254, 5.712, 6.061], [2.678, 3.184, 9.502], [6.946, 0.243, 6.998], [4.824, 0.666, 11.688], [9.845, 8.847, 23.499], [2.841, 2.349, 21.931], [8.09, 4.753, 23.926], [8.094, 0.939, 22.411], [9.839, 2.352, 21.928], [4.592, 0.939, 22.414], [7.914, 5.068, 18.388], [8.057, 1.061, 20.319], [2.842, 7.597, 21.914], [1.093, 9.991, 23.931], [3.191, 4.21, 18.976], [8.096, 9.996, 23.932], [9.843, 5.07, 22.112], [6.344, 8.848, 23.503], [6.342, 10.324, 22.122], [1.095, 6.185, 22.394], [9.863, 6.049, 18.172], [8.054, 6.322, 20.177], [4.59, 9.995, 23.937], [9.459, 8.762, 17.791], [9.848, 7.598, 21.912], [2.844, 3.603, 23.512], [6.342, 3.606, 23.507], [8.091, 2.31, 23.883], [2.728, 2.406, 19.769], [9.841, 3.604, 23.51], [9.844, 10.324, 22.116], [9.428, 9.65, 14.852], [3.119, 7.44, 15.925], [1.276, 5.114, 18.46], [4.594, 2.308, 23.888], [8.009, 4.203, 16.553], [6.423, 7.619, 19.765], [1.093, 0.938, 22.41], [8.06, 10.245, 18.402], [1.142, 6.351, 20.202], [1.093, 7.549, 23.87], [9.813, 7.693, 19.596], [1.093, 4.747, 23.928], [2.299, 2.606, 16.117], [6.354, 6.378, 18.15], [0.961, 8.811, 19.654], [6.343, 5.071, 22.106], [8.096, 7.555, 23.865], [6.338, 2.35, 21.927], [2.845, 5.068, 22.114], [4.56, 5.026, 17.634], [8.094, 6.188, 22.392], [3.369, 9.471, 18.902], [4.594, 4.752, 23.928], [1.122, 1.137, 20.328], [2.843, 8.846, 23.502], [6.01, 9.406, 18.774], [6.466, 2.419, 19.815], [1.089, 2.304, 23.884], [4.575, 6.853, 20.243], [8.15, 8.843, 19.934], [1.393, 4.316, 16.619], [6.345, 7.601, 21.913], [9.715, 0.934, 18.28], [6.028, 3.971, 18.62], [4.094, 8.062, 14.297], [2.84, 6.508, 18.031], [0.773, 3.569, 19.566], [4.596, 7.554, 23.865], [8.349, 3.56, 19.624], [9.861, 2.161, 19.836], [2.843, 10.322, 22.118], [4.28, 3.253, 16.49], [4.598, 1.63, 20.192], [4.593, 6.187, 22.393], [2.716, 7.739, 19.761], [9.542, 5.689, 14.904], [5.951, 1.774, 16.332], [1.532, 8.538, 16.629], [7.25, 3.038, 12.616], [10.143, 7.721, 15.805], [0.902, 4.962, 13.904], [6.295, 10.449, 11.368], [4.528, 0.446, 16.97], [6.861, 1.453, 18.168], [2.928, 8.16, 12.601], [7.69, 7.784, 15.407], [4.445, 5.858, 15.837], [1.168, 10.299, 17.864], [7.023, 4.723, 14.143], [1.097, 0.984, 15.9], [2.337, 1.707, 18.005], [1.533, 0.886, 9.937], [7.399, 10.366, 16.356], [10.386, 1.247, 14.117], [6.009, 6.915, 14.073]]}, "structure_after_r2SCAN": {"cell_angstrom": [10.5, 10.5, 29.0], "elements": "O O Si O Si O Si O O O O Si O Si O O Si O O O O O O Si O O O O Si O O O Si Si Si O O Si O O Si O Si O O Si Si O O Si O Si Si O Si Si O O O O O O O O O O O Si O O Si Si Hf O O Hf O Hf Hf O O O O O O Hf O Hf O O O O O Hf Hf O Hf Hf O O Hf Hf O O Hf Hf Hf O O Hf O Hf O O O O O O Hf Hf O O O Hf O Hf O O O O O O O O O O O O Hf O O O Hf Hf O Ho O Gd Gd Ho O O O Gd O O Ho O O O O O Gd Ho", "tags": "11100011000100101010111111001111011110100100110001010000101110011011010122222211221222221121222212211121121121211122221212121121112111112112112111111111111111111111", "positions_angstrom": [[7.948, 3.412, 10.281], [3.872, 5.646, 9.705], [0.417, 6.222, 10.752], [10.055, 2.446, 8.859], [4.059, 4.326, 5.909], [10.076, 6.903, 7.701], [5.059, 6.453, 10.519], [0.521, 0.177, 12.292], [9.13, 8.247, 5.822], [6.52, 6.773, 7.664], [8.006, 0.011, 5.754], [7.336, 10.289, 12.34], [5.602, 4.932, 5.843], [1.937, 6.441, 5.601], [1.165, 7.236, 9.669], [5.473, 0.71, 6.492], [7.626, 9.407, 15.03], [7.048, 4.171, 7.896], [6.66, 9.692, 13.727], [9.766, 10.467, 7.607], [9.36, 0.453, 10.098], [5.472, 7.801, 9.694], [5.164, 1.911, 12.686], [2.833, 1.588, 9.356], [4.476, 6.784, 11.975], [8.446, 9.257, 11.821], [3.003, 5.303, 5.063], [2.064, 6.485, 7.226], [0.221, 0.918, 10.934], [1.451, 3.014, 14.117], [5.182, 3.392, 9.325], [8.732, 3.208, 14.192], [3.913, 1.186, 6.336], [8.272, 7.733, 11.327], [6.641, 4.086, 9.443], [8.051, 1.179, 12.752], [1.448, 5.858, 11.912], [9.46, 9.825, 6.117], [6.338, 5.364, 10.399], [7.665, 1.368, 7.949], [1.809, 9.397, 5.859], [8.058, 7.772, 9.684], [6.841, 5.403, 6.841], [6.835, 9.361, 7.868], [7.146, 7.067, 12.216], [9.673, 3.399, 10.119], [6.793, 7.977, 8.723], [0.389, 10.054, 5.333], [3.007, 0.001, 5.626], [8.224, 4.604, 14.889], [3.948, 2.685, 5.617], [3.776, 4.218, 8.969], [1.074, 7.456, 8.062], [0.328, 6.162, 5.296], [9.141, 1.09, 8.623], [9.542, 6.713, 6.174], [4.398, 8.448, 16.853], [3.537, 4.511, 7.39], [1.452, 7.047, 14.458], [9.722, 7.017, 11.485], [10.229, 4.895, 10.041], [3.166, 1.264, 7.781], [1.465, 8.93, 7.421], [10.289, 2.534, 11.36], [3.649, 10.052, 12.224], [2.218, 7.992, 5.097], [4.075, 1.182, 10.273], [4.365, 9.768, 17.724], [8.254, 5.712, 6.061], [2.61, 3.218, 9.466], [6.946, 0.243, 6.998], [4.673, 0.654, 11.702], [9.577, 9.037, 23.276], [2.573, 2.54, 21.707], [7.822, 4.944, 23.702], [7.826, 1.13, 22.187], [9.572, 2.542, 21.704], [4.324, 1.13, 22.19], [7.655, 5.249, 18.262], [7.781, 1.218, 20.09], [2.574, 7.788, 21.691], [0.825, 10.182, 23.708], [2.921, 4.333, 18.786], [7.828, 10.186, 23.708], [9.576, 5.26, 21.888], [6.076, 9.038, 23.28], [6.074, 10.514, 21.898], [0.827, 6.375, 22.17], [9.643, 6.249, 17.959], [7.808, 6.512, 19.984], [4.322, 10.185, 23.713], [9.256, 8.968, 17.639], [9.58, 7.788, 21.688], [2.576, 3.793, 23.289], [6.075, 3.796, 23.284], [7.823, 2.5, 23.66], [2.461, 2.548, 19.576], [9.574, 3.794, 23.286], [9.577, 10.514, 21.892], [9.208, 9.712, 14.752], [2.952, 7.568, 15.831], [1.027, 5.266, 18.251], [4.326, 2.498, 23.664], [7.845, 4.44, 16.456], [6.154, 7.806, 19.553], [0.825, 1.129, 22.186], [7.804, 10.428, 18.217], [0.898, 6.49, 19.986], [0.825, 7.739, 23.646], [9.559, 7.87, 19.403], [0.826, 4.938, 23.704], [2.11, 2.666, 15.983], [6.12, 6.552, 17.98], [0.709, 8.951, 19.502], [6.075, 5.261, 21.882], [7.828, 7.746, 23.642], [6.07, 2.54, 21.704], [2.577, 5.258, 21.89], [4.314, 5.113, 17.482], [7.826, 6.378, 22.168], [3.094, 9.633, 18.761], [4.327, 4.942, 23.704], [0.843, 1.311, 20.125], [2.575, 9.036, 23.278], [5.739, 9.638, 18.656], [6.205, 2.556, 19.58], [0.821, 2.495, 23.661], [4.315, 7.022, 20.038], [7.888, 9.004, 19.709], [1.244, 4.444, 16.411], [6.077, 7.791, 21.69], [9.45, 1.111, 18.078], [5.786, 4.183, 18.527], [3.962, 8.147, 14.226], [2.606, 6.617, 17.857], [0.495, 3.709, 19.292], [4.329, 7.745, 23.642], [8.086, 3.707, 19.441], [9.589, 2.332, 19.628], [2.575, 10.513, 21.895], [4.102, 3.326, 16.344], [4.335, 1.791, 19.981], [4.326, 6.377, 22.169], [2.459, 7.88, 19.562], [9.417, 5.698, 14.693], [5.664, 1.771, 16.04], [1.35, 8.653, 16.54], [7.004, 3.081, 12.577], [9.954, 7.784, 15.72], [0.851, 5.06, 13.905], [6.141, 10.494, 11.271], [4.234, 0.534, 16.746], [6.59, 1.65, 17.892], [2.723, 8.131, 12.55], [7.484, 7.82, 15.304], [4.216, 5.951, 15.708], [0.891, 10.43, 17.727], [6.823, 4.85, 14.045], [0.897, 1.067, 15.782], [2.119, 1.799, 17.845], [1.476, 0.883, 9.888], [7.128, 10.413, 16.208], [10.19, 1.315, 13.993], [5.845, 6.98, 13.953]]}, "notes_on_the_results": {"known_limit": "Where our DFT code holds a lanthanide's 4f shell in the core, it uses pslibrary's PAW files with an added f projector. That projector was set by agreement with VASP, so a repeat in VASP isn't wholly independent. "}, "run_times": ["melt and quench of 2 cells with the learned potential PET-MAD, 64 runs (164 atoms): 2,110 to 5,670 s each on 4 vCPUs (AMD EPYC, Intel Xeon).", "r²SCAN relaxation in VASP, 128 runs (164 atoms): 1,532 to 10,243 s each on 16 vCPUs (AMD EPYC, Intel Xeon).", "HSE06 single point in VASP, 4 runs (164 atoms): 1,679 to 2,540 s each on 16 vCPUs (AMD EPYC, Intel Xeon)."]}